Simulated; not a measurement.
{"formula": "RbBiPo2", "space_group": "R-3m", "property": "electric field gradients and quadrupole couplings", "method": {"name": "r²SCAN+rVV10", "program": "dft", "known_error": "In our tests on 74 crystals, 83 quadrupole couplings of various elements lay typically 10% from the measured ones, and within 25% four times in five, though small ones can be far off."}, "notes": ["The gradients are for atoms at rest. Vzz is the tensor's principal value of largest size. A coupling is the size of eQVzz/h, for the isotope's tabulated quadrupole moment Q (Stone, IAEA, INDC(NDS)-0833, 2021, and for Bi arXiv:2503.19488). The gradients are calculated with harder PAW data than usual, which can change the gradients at elements other than Bi by about a tenth.", "Spin–orbit coupling is left out, which can move the gradients at and beside Bi and Po. In our tests it moved some heavy elements' by next to nothing, and Bi's in Bi₂Se₃ by over half.", "The remaining notes are on the crystal's structure and ground state.", "Nearly all the compounds of Po from which the hull is built are copies of like elements' compounds, so a missing competing phase is likelier than usual.", "Without spin–orbit coupling, the gap in r²SCAN+rVV10 of a compound of Pb, Bi or Po can be far wider than the real one, as it is in PbTe and Bi₂Te₃.", "With spin–orbit coupling a gap in r²SCAN+rVV10 is usually too narrow, so it needn't be nearer the real one than the gap without."], "values": {"sites": {"Rb": {"Vzz_1e21_V_per_m2": -2.87, "asymmetry": 0.0, "isotope": "87Rb", "quadrupole_coupling_size_MHz": 9.26, "highest_NQR_line_MHz": 4.63}, "Bi": {"Vzz_1e21_V_per_m2": 0.22, "asymmetry": 0.0, "Vzz_axis": "along c", "isotope": "209Bi", "quadrupole_coupling_size_MHz": 2.24, "highest_NQR_line_MHz": 0.374}, "Po": {"Vzz_1e21_V_per_m2": -12.0, "asymmetry": 0.0}}}, "structure": {"cell": {"a": 4.66, "c": 26.093}, "sites": [["Rb", "3a", 0, 0, 0], ["Bi", "3b", 0, 0, 0.5], ["Po", "6c", 0, 0, 0.2355]], "relaxed_in": "r²SCAN+rVV10", "starting_structure": "a guess, made by putting other elements into another crystal's structure, with its cell estimated from like compounds, by learned potentials and a fit to DFT's volumes"}, "ground_state": {"method": "r²SCAN+rVV10", "program": "dft", "energy_above_hull_meV_per_atom": 0, "magnetic_order": "none"}, "notes_on_the_results": {"notes": ["By Löwdin's projections, Bi's p orbital along the axis of Vzz holds 0.87 electrons, and the two across it 0.86 each on average. These counts move charge from anions to cations, so they compare only between sites with like neighbours, and to about 0.03 electron. In our tests an imbalance of under 0.2 electron followed the gradient poorly.", "The remaining notes are on the crystal's structure and ground state.", "Spin–orbit coupling takes the ground state's density of states at the Fermi level from 0.00 to 0.10 per eV per atom."]}, "run_times": {"this_property": ["r²SCAN+rVV10 single point with electric field gradients (4 atoms, 256 k-points, 800 eV cutoff): 28 s on 4 vCPUs (Intel Xeon).", "r²SCAN+rVV10 single point (4 atoms, 256 k-points): 18 s on 4 vCPUs (Intel Xeon).", "Together these used 3.1 vCPU-minutes."]}}